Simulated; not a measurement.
{"formula": "AgCuGeSe3", "space_group": "Cc", "property": "band gap under pressure", "method": {"name": "r²SCAN, from cells of slightly less and more volume with the shape and atoms relaxed, at 0 K", "program": "dft", "known_error": "In our tests of r²SCAN on nine mostly stiff crystals without moments, the gap's dE/d ln V was on average 1.0 eV from the measured one and its dE/dP 7 meV per GPa, though a soft crystal's error per GPa can be many times that."}, "notes": ["The remaining notes are on the crystal's structure and ground state.", "r²SCAN puts Cu's and Ag's filled d levels too high, so such a compound's gap is typically 0.6 to 1.1 eV too narrow, and can close."], "caution": "Some of these results are doubtful; see the notes after them.", "structure": {"cell": {"a": 7.029, "b": 12.172, "c": 7.079, "beta": 111.36}, "sites": [["Ag", "4a", 0, 0.2505, 0], ["Cu", "4a", -0.0023, 0.0849, 0.4864], ["Ge", "4a", 0.0222, 0.417, 0.5151], ["Se", "4a", 0.3703, 0.0724, 0.6349], ["Se", "4a", 0.3823, 0.4305, 0.6252], ["Se", "4a", 0.4028, 0.2474, 0.103]], "relaxed_in": "r²SCAN", "starting_structure": "a calculated one from the Materials Project"}, "values": {"gap_slope_with_pressure_meV_per_GPa": -0.2, "gap_slope_with_log_volume_eV": 0.01, "least_direct_gap_slope_with_log_volume_eV": 0.35, "hydrostatic_bulk_modulus_GPa": 58.8}, "ground_state": {"method": "r²SCAN", "program": "dft", "energy_above_hull_meV_per_atom": 20, "band_gap_eV": 0.09, "magnetic_order": "none"}, "notes_on_the_results": {"notes": ["With 1% less and more volume (steps of 0.01 in ln V), and the shape and atoms relaxed, the pressure changes by +0.60 and −0.57 GPa, which is a bulk modulus of 58.8 GPa. Each 1% of volume changes a by 0.34%, b by 0.29% and c by 0.35%, and the angles too.", "The r²SCAN gap changes by 0 meV when squeezed and by 0 meV when stretched, so dE/d ln V is 0.01 eV and dE/dP is −0.2 meV per GPa.", "The least direct gap changes by −3 meV when squeezed and by +4 meV when stretched, so its dE/d ln V is 0.35 eV and its dE/dP is −5.9 meV per GPa.", "A slope of under 1 eV in the volume is within the method's error, so even its sign is unsure."]}, "run_times": {"this_property": ["r²SCAN relaxation in a fixed cell, 7 runs (12 atoms, 135 k-points): from 21 s (1 step) to 62 s (6 steps) on 16 vCPUs (AMD EPYC), summing to 5.2 min.", "r²SCAN single point with band energies, 3 runs (12 atoms, bands at 153 k-points): from 30 s to 36 s (both of those: 84 k-points) on 16 vCPUs (AMD EPYC), summing to 1.7 min.", "Together these used 1.8 vCPU-hours."]}}